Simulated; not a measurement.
{"formula": "Sr2V(BO3)2", "space_group": "R-3m", "property": "refractive index and optical absorption", "method": {"name": "r²SCAN+U by independent particles, moved to HSE06's gap, without excitons, local fields, phonons or spin–orbit coupling", "program": "dft", "known_error": "We have no test on magnets, and in our tests on 54 other crystals with direct gaps over 1.2 eV, it missed the refractive index measured below the gap by 3% on average."}, "notes": ["In a magnet one shift for all transitions is crude, and those within an ion's own shell, which colour many such crystals, are missing.", "The onsets share the error of HSE06's gap. In our tests on seven magnetic oxides of Ti or V, HSE06's gap was 0.9 to 2.2 eV wider than the measured one.", "The remaining notes are on the crystal's structure and ground state.", "In our tests on oxides, the gap in r²SCAN with a U missed measured ones by 0.5 eV on average, and was about as often too wide as too narrow.", "r²SCAN+U can choose the wrong magnetic order, or give one to a crystal that really has none."], "caution": "Some of these results are doubtful; see the notes after them.", "values": {"refractive_index_at_long_wavelengths": 1.8, "electronic_permittivity": 3.22, "refractive_index_at_589_nm": 1.82, "refractive_index_at_589_nm_by_polarisation": {"across c": 1.85, "along c": 1.76}, "birefringence_at_long_wavelengths": 0.08, "birefringence_at_589_nm": 0.084, "abbe_number": 46, "onset_of_direct_absorption_at_1_per_μm_eV": 4.07, "onset_above_band_gap_eV": 1.08, "onset_of_direct_absorption_at_10_per_μm_eV": 7.4, "direct_absorption_at_589_nm_per_μm": 0, "efficiency_of_an_ideal_solar_cell_0.5_μm_thick_by_direct_absorption_percent": 0.1}, "structure": {"cell": {"a": 5.206, "c": 16.4}, "sites": [["Sr", "6c", 0, 0, 0.219], ["V", "3a", 0, 0, 0], ["B", "6c", 0, 0, 0.4166], ["O", "18h", 0.1528, 0.8472, 0.5825]], "relaxed_in": "r²SCAN+U (U = 1 eV on V)", "starting_structure": "a calculated one from the Alexandria database"}, "ground_state": {"method": "r²SCAN+U", "program": "dft", "energy_above_hull_meV_per_atom": 12, "magnetic_order": "antiferromagnetic"}, "notes_on_the_results": {"notes": ["Every transition is moved up by 0.79 eV, which makes the least direct gap 3.15 eV, as in HSE06. The band gap in HSE06 is 2.99 eV, and without phonons nothing is absorbed between the two.", "The transition across r²SCAN+U's least direct gap is forbidden or nearly so: its Kane energy 2|p|²/m is under 0.01 eV. No transition at that point up to 3.0 eV higher has a mean Kane energy of 1 eV.", "Direct absorption that is under 1 per μm, but can still matter in a thick piece, begins at the least direct gap of 3.15 eV.", "The polarisations' onsets lie close together: their spread, from where one reaches 1 per μm to where all do, is 0.08 eV.", "Up to 10 eV, the mean ε₂, smoothed by 0.1 eV, has peaks of 0.38 at 5.2 eV and 4.7 at 9.3 eV.", "Sunlight (AM1.5G) offers 1.9 mA/cm² above the band gap of 2.99 eV, of which a film 500 nm thick on a mirror, with no reflection at its front, absorbs 0.1 by direct transitions. With only the radiative loss of a perfect absorber with that gap, a film's efficiency would be 0.1%.", "The order of its spins splits polarisations that the given structure makes alike, so the spread of the onsets is unsure, and the birefringence may owe something to that order.", "The remaining notes are on the crystal's structure and ground state.", "The lowest calculated mixture of competing phases rests on the fitted energy of V, with which that metal's compounds are usually off by 0.1 eV for each of its atoms, and seldom by over 0.3. Alloys and other metal-rich compounds of V are left out in r²SCAN+U, and one of them might lower the mixture."]}, "run_times": {"this_property": ["HSE06 single point with band energies (22 atoms, 36 k-points, bands at 6 k-points, spin-polarised): 47 s on 16 vCPUs (AMD EPYC).", "r²SCAN+U single point with independent-particle optics (22 atoms, 160 k-points, 164 bands, k·p interpolation between the k-points, spin-polarised): 54 s on 16 vCPUs (AMD EPYC).", "r²SCAN+U single point with independent-particle optics (22 atoms, 160 k-points, 1 k-point for the optics, 61 empty bands, spin-polarised): 27 s on 16 vCPUs (AMD EPYC).", "Together these used 34 vCPU-minutes."]}}